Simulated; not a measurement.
{"formula": "Zr2Ni9Ge", "space_group": "P4/mmm", "property": "orbital make-up of the electronic states", "method": {"name": "r²SCAN, with Löwdin's projections of the states", "program": "our DFT code", "known_error": "In our tests on 61 crystals, our DFT code and VASP agreed within 0.05 eV on a centre and 1 point on a share nine times in ten, but another choice of orbitals often changes a share by 10 to 60% of itself, and typically moves a centre by 0.1 eV, or by 0.3 for an early metal's d and 0.7 for a metal's p."}, "notes": ["Our DFT code projects the states on free atoms' orbitals, made orthogonal by Löwdin's method, and our own script averages over energy, so counts and shares are approximate.", "A shell's centre is the mean energy of the middle 80% of its filled states, over all its element's atoms, and its marks are the means around their 10% and 90% points. Its count includes its share of the bonds, so a formally empty shell has one too.", "Energies are from the Fermi level, and states are counted down to −12 eV, or −17 for Zr 4d, Ge 4s and Ge 4p. A shell may have gaps between its marks, so its centre is a mean and needn't be a level. Weight in a distant band can pull a mark far out, and the centre too.", "Densities of states are of both spins, and are converged to about 5%, except beside narrow peaks and in dips. Those at the Fermi level are averaged over about 0.1 eV, so beside a steep edge they take in its tail.", "The rest of the states lies in shells that aren't named, such as most elements' outer s, or in no orbital, as between the atoms. Most metals' empty p shells aren't projected on, so their neighbours' counts and shares take in part of that weight."], "structure": {"cell": {"a": 3.68, "c": 10.82}, "sites": [["Zr", "2g", 0, 0, 0.327], ["Ni", "1c", 0.5, 0.5, 0], ["Ni", "2e", 0, 0.5, 0.5], ["Ni", "2h", 0.5, 0.5, 0.3256], ["Ni", "4i", 0, 0.5, 0.1533], ["Ge", "1a", 0, 0, 0]], "relaxed_in": "r²SCAN", "starting_structure": "a calculated one from the Alexandria database"}, "values": {"filled_shells": {"Zr 4d": {"electrons_per_atom": 3.3, "centre_eV": -3.35, "lower_mark_eV": -5.0, "upper_mark_eV": -1.4}, "Ni 3d": {"electrons_per_atom": 8.9, "centre_eV": -2.19, "lower_mark_eV": -3.8, "upper_mark_eV": -0.9}, "Ge 4s": {"electrons_per_atom": 1.5, "centre_eV": -10.05, "lower_mark_eV": -11.7, "upper_mark_eV": -3.8}, "Ge 4p": {"electrons_per_atom": 3.1, "centre_eV": -5.07, "lower_mark_eV": -7.1, "upper_mark_eV": -2.1}}, "states_at_the_fermi_level_per_eV_per_atom": 0.16, "mean_states_per_eV_per_atom_in_ranges_from_the_fermi_level": {"−1.5 to 0 eV": 1.34, "−0.3 to 0 eV": 0.2, "0 to 0.3 eV": 0.23, "0 to 1.5 eV": 0.7}, "shares_at_the_fermi_level_percent": {"Ni 3d": 60, "Ge 4p": 14, "Zr 4d": 9, "Ge 4s": 1, "the rest": 16}, "states_at_the_fermi_level_per_eV_per_atom_of_its_element": {"Zr 4d": 0.087, "Ni 3d": 0.13, "Ge 4s": 0.011, "Ge 4p": 0.28}}, "ground_state": {"method": "r²SCAN", "program": "our DFT code", "energy_above_hull_meV_per_atom": 32, "magnetic_order": "none"}, "notes_on_the_results": {"notes": ["Within 1.5 eV of the Fermi level the density of states, per eV and atom and averaged over about 0.1 eV, is highest (2.70) at −1.45 eV. Within 1.5 eV of the Fermi level it is lowest (0.15) at −0.10 eV."]}, "run_times": {"this_property": ["Our DFT code, r²SCAN single point with density of states (12 atoms, 400 k-points, 1,944-point k-mesh for the density of states): 35 s on 16 vCPUs (Intel Xeon)."]}}